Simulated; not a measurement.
{"formula": "Nd2Te4O11", "space_group": "C2/c", "property": "relaxed structure and formation energy", "method": {"name": "r²SCAN", "program": "our DFT code", "known_error": "On compounds of trivalent lanthanides with 4f in the core in our tests, it missed measured volumes by 1.5% and five formation enthalpies by 0.1 eV per atom on average. Its competing phases and elements may have used any of our builds. Put on one zero, their energies agreed within 0.13 meV per atom in nine of ten, but about one magnetic run in fifty ended in another state."}, "notes": ["A learned potential took the relaxation's first steps, and DFT finished it. No distortion of lower symmetry was looked for, except any that an order of spins or orbitals brings, so the crystal may be unstable against one.", "The values with spin–orbit coupling rest on a further run, with no atom moved. All the others leave it out. In our tests on six compounds, our DFT code and VASP differed by 0.01 eV per atom on average in the coupling's effect on the formation energy.", "The hull is built from a list of measured and predicted phases of these elements, in the same method. Most of those were relaxed by a learned potential and then loosely by DFT, which in a few left the potential's cell as it was.", "A label such as Te1 counts that element's sites, in the structure's order.", "The formation energy is relative to double hcp Nd, trigonal Te and O₂ molecules.", "Our list of phases has no other structure of this formula, so none was compared.", "Nd is calculated as trivalent, with its 4f electrons held in the core, so their moment and levels are left out. Its PAW file is pslibrary's, regenerated with an added f projector that was set by agreement with VASP.", "Holding 4f in the core leaves false steps in formation energy from one lanthanide to the next. In our tests against measurement, and relative to La₂O₃, the sesquioxides in plain r²SCAN are bound too weakly by 0.4 eV for each Pr, 0.25 for Nd and 0.1 for Sm, and too strongly by up to 0.1 for Tb to Er and 0.2 for Tm. Gd's and Lu's, with 4f in the valence, are 0.15 and 0.2 too weak on that scale. The steps are smaller in alloys. The energy above the hull mostly cancels these steps. A frozen 4f shell overstates the lanthanides' contraction. In our r²SCAN tests against measured cells, insulators' volumes were typically 2% too large with Pr or Nd and 1 to 2% too small with Dy to Tm, against 0.5% too large with Y, La or Lu.", "The gap in r²SCAN is usually too narrow, but the 4f levels that are left out, above all Pr's and Tb's, can really lie inside a wide gap, and make the real one narrower still.", "Its values with spin–orbit coupling are our DFT code's without it, plus the changes that VASP finds in r²SCAN, since our DFT code can't add it with our PAW files that hold 4f electrons in the core."], "values": {"formation_energy_eV_per_atom": -1.96, "energy_above_hull_meV_per_atom": 0, "band_gap_eV": 3.83, "gap_is_direct": false, "least_direct_gap_eV": 4.02, "density_g_per_cm3": 6.15, "volume_Å3_per_atom": 15.49, "magnetic_order_without_4f_moments": "none", "formation_energy_with_spin_orbit_eV_per_atom": -1.947, "band_gap_with_spin_orbit_eV": 3.81, "least_direct_gap_with_spin_orbit_eV": 3.99, "dimensions_of_bonding": 3, "is_polar": false, "nearest_neighbours_Å": {"Te–O": 1.84, "Nd–O": 2.38}, "neighbours": {"Nd": "8 O at 2.38 to 2.61 Å", "Te1": "4 O (3 at 1.84 to 2.00 and 1 at 2.42 Å) [TeO₃ trigonal pyramid]", "Te2": "3 O (1 at 1.87, 1 at 1.88 and 1 at 1.89 Å) [TeO₃ trigonal pyramid]", "O1": "2 Te at 2.00 Å (142° apart)", "O2, O3 and O5": "1 Te at 1.87 to 1.89 Å and 2 Nd at 2.38 to 2.61 Å", "O4": "1 Te at 1.84 Å and 1 Nd at 2.38 Å", "O6": "2 Te at 1.89 and 2.42 Å and 1 Nd at 2.51 Å"}, "shortest_distances_of_other_pairs_Å": {"Nd–Nd": 3.86}, "lowest_mixture_of_other_formulas": [{"formula": "Nd2Te5O13", "space_group": "P-1", "share_of_atoms": 0.84, "formation_energy_eV_per_atom": -1.819, "structure_is_by_analogy": true}, {"formula": "Nd2TeO6", "space_group": "P2_12_12_1", "share_of_atoms": 0.151, "formation_energy_eV_per_atom": -2.702, "structure_is_from": "the Materials Project"}, {"formula": "Te", "share_of_atoms": 0.008}], "energy_above_that_mixture_meV_per_atom": -23}, "measured": ["Measured at an unlisted temperature: a = 12.652 Å, b = 5.214 Å, c = 16.286 Å and β = 106.02° (Zeitschrift für Naturforschung B 59, 881, 2004; COD 7222542). The relaxed volume is 2.0% larger. In the measured cell, the relaxed fractional coordinates put every atom within 0.05 Å of its measured place.", "Measured: volume 15.18 Å³/atom (diffraction)."], "structure": {"cell": {"a": 12.683, "b": 5.252, "c": 16.409, "beta": 105.47}, "sites": [["Nd", "8f", 0.1178, 0.2455, 0.0373], ["Te", "8f", 0.1189, 0.225, 0.7006], ["Te", "8f", 0.1314, 0.2202, 0.3731], ["O", "4e", 0, 0.6519, 0.25], ["O", "8f", 0.0251, 0.0929, 0.5998], ["O", "8f", 0.0728, 0.3789, 0.4535], ["O", "8f", 0.1458, 0.4489, 0.1708], ["O", "8f", 0.2075, 0.0399, 0.943], ["O", "8f", 0.252, 0.4322, 0.3729]], "relaxed_in": "r²SCAN", "before_relaxation": {"source": "a measured one from the Crystallography Open Database", "space_group": "C2/c", "cell": {"a": 12.652, "b": 5.214, "c": 16.286, "beta": 106.02}, "sites": [["Nd", "8f", 0.119, 0.245, 0.0376], ["Te", "8f", 0.1199, 0.229, 0.7025], ["Te", "8f", 0.1295, 0.2224, 0.372], ["O", "4e", 0, 0.6461, 0.25], ["O", "8f", 0.0267, 0.0942, 0.6007], ["O", "8f", 0.0722, 0.3806, 0.4535], ["O", "8f", 0.1478, 0.4454, 0.1722], ["O", "8f", 0.2071, 0.0398, 0.9426], ["O", "8f", 0.2495, 0.4358, 0.3708]]}}, "notes_on_the_results": {"notes": ["Through its 8 O, Nd shares edges with 3 Nd and 1 Te, and corners with 7 Te. Through its 4 O, Te1 shares an edge with 1 Nd, and corners with 2 Nd and 2 Te (Te–O–Te 117 to 142°). Through its 3 O, Te2 shares corners with 5 Nd and 1 Te (Te–O–Te 117°).", "The relaxed crystal is itself among the listed phases, one from the Materials Project, and the Materials Project or the COD lists a sample in its space group.", "No moments survive from a start with parallel spins.", "The band gap is indirect, from Γ to a point near k = (0, 0.57, 0). The least direct gap lies at a point near k = (1, 0.34, 0). Here k is in the reciprocal axes of the conventional cell.", "In VASP's r²SCAN, the gap with spin–orbit coupling is 3.79 eV, against 3.82 eV without it."]}, "run_times": {"relaxation_and_ground_state": ["The learned potential PET-OMat, first guess at the structure, which DFT may not use (34 atoms): 9 s on 4 vCPUs (Intel Xeon).", "Our DFT code, r²SCAN single point, 2 runs (34 atoms): 16 s (25 k-points, spin-polarised) and 34 s (98 k-points) on 16 vCPUs (AMD EPYC).", "Our DFT code, r²SCAN relaxation (34 atoms, 25 k-points, 10 steps): 22 s on 16 vCPUs (AMD EPYC).", "Our DFT code, r²SCAN single point with band energies, 3 runs (34 atoms, 25 k-points): from 15 s (bands at 31 k-points) to 19 s (bands at 45 k-points) on 16 vCPUs (AMD EPYC), summing to 52 s."]}}